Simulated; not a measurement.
{"series": "The ions of Mo(NtBu)2X2, in the gas", "what_changes": "the ligand X", "about": "These values are gathered from the members' own records, and the series may have further members that aren't given here. A pair of members is compared in the methods that have both. The methods disagree on it if two put it in opposite orders, each by more than any stated margin, and it's otherwise too close to tell if one is within that margin. Signs are counted likewise. A percentage is null where the mean size is within the margin. Agreement between methods doesn't show that they're right.", "quantities": [{"quantity": "the vertical ionisation energy, in eV", "methods_and_checks": ["Single points in PySCF, in a triple-zeta basis with diffuse functions (quadruple zeta for CCSD(T)), on ωB97X-D3(BJ) structures, with a shared spin–orbit shift and, unless the value is vertical, zero-point energy. A member may never have been made. The check that follows covers only the members that are marked as within it. On 24 measured vertical ionisation energies of transition metals' compounds (d⁰ and d¹⁰ halides and oxides, metallocenes and two carbonyls), ωB97M-V is off by a mean of 0.22 eV (2.3%), which passes the limit of 5% that was set beforehand, as do its trends."], "members": [{"member": "Mo(NtBu)2H2 (X = H)", "note": "In the reference determinant of B2GP-PLYP-D3(BJ), Mo(NtBu)2H2⁺ at the neutral's structure is a mixture of spins (⟨S²⟩ is 1.07, against 0.75 for a pure doublet), which makes B2GP-PLYP-D3(BJ) less sure.", "ωB97M-V": 8.9, "PBE0-D3(BJ)": 8.63, "r²SCAN-D4": 8.46, "B2GP-PLYP-D3(BJ)": 9.41}, {"member": "Mo(NtBu)2Me2 (X = Me)", "note": "In the reference determinant of B2GP-PLYP-D3(BJ), Mo(NtBu)2Me2⁺ at the neutral's structure is a mixture of spins (⟨S²⟩ is 1.06, against 0.75 for a pure doublet), which makes B2GP-PLYP-D3(BJ) less sure.", "ωB97M-V": 8.37, "PBE0-D3(BJ)": 7.99, "r²SCAN-D4": 7.79, "B2GP-PLYP-D3(BJ)": 8.75}, {"member": "Mo(NtBu)2F2 (X = F)", "note": "In the reference determinant of B2GP-PLYP-D3(BJ), Mo(NtBu)2F2⁺ at the neutral's structure is a mixture of spins (⟨S²⟩ is 1.03, against 0.75 for a pure doublet), which makes B2GP-PLYP-D3(BJ) less sure.", "ωB97M-V": 8.95, "PBE0-D3(BJ)": 8.71, "r²SCAN-D4": 8.54, "B2GP-PLYP-D3(BJ)": 9.43}, {"member": "Mo(NtBu)2Cl2 (X = Cl)", "note": "In the reference determinant of B2GP-PLYP-D3(BJ), Mo(NtBu)2Cl2⁺ at the neutral's structure is a mixture of spins (⟨S²⟩ is 1.05, against 0.75 for a pure doublet), which makes B2GP-PLYP-D3(BJ) less sure.", "ωB97M-V": 8.91, "PBE0-D3(BJ)": 8.63, "r²SCAN-D4": 8.45, "B2GP-PLYP-D3(BJ)": 9.38}, {"member": "Mo(NtBu)2Br2 (X = Br)", "note": "In the reference determinant of B2GP-PLYP-D3(BJ), Mo(NtBu)2Br2⁺ at the neutral's structure is a mixture of spins (⟨S²⟩ is 1.05, against 0.75 for a pure doublet), which makes B2GP-PLYP-D3(BJ) less sure.", "ωB97M-V": 8.84, "PBE0-D3(BJ)": 8.52, "r²SCAN-D4": 8.32, "B2GP-PLYP-D3(BJ)": 9.28}, {"member": "Mo(NtBu)2(NH2)2 (X = NH2, amido)", "note": "In the reference determinant of B2GP-PLYP-D3(BJ), Mo(NtBu)2(NH2)2⁺ at the neutral's structure is a mixture of spins (⟨S²⟩ is 1.07, against 0.75 for a pure doublet), which makes B2GP-PLYP-D3(BJ) less sure.", "ωB97M-V": 8.03, "PBE0-D3(BJ)": 7.69, "r²SCAN-D4": 7.49, "B2GP-PLYP-D3(BJ)": 8.42}, {"member": "Mo(NtBu)2(NMe2)2 (X = NMe2, dimethylamido)", "note": "In the reference determinant of B2GP-PLYP-D3(BJ), Mo(NtBu)2(NMe2)2⁺ at the neutral's structure is a mixture of spins (⟨S²⟩ is 1.03, against 0.75 for a pure doublet), which makes B2GP-PLYP-D3(BJ) less sure.", "ωB97M-V": 7.07, "PBE0-D3(BJ)": 6.76, "r²SCAN-D4": 6.58, "B2GP-PLYP-D3(BJ)": 7.08}, {"member": "Mo(NtBu)2(OH)2 (X = OH, hydroxo)", "note": "In the reference determinant of B2GP-PLYP-D3(BJ), Mo(NtBu)2(OH)2⁺ at the neutral's structure is a mixture of spins (⟨S²⟩ is 1.01, against 0.75 for a pure doublet), which makes B2GP-PLYP-D3(BJ) less sure.", "ωB97M-V": 8.55, "PBE0-D3(BJ)": 8.27, "r²SCAN-D4": 8.09, "B2GP-PLYP-D3(BJ)": 8.93}], "agreement": {"margin": 0.05, "all methods": {"on_each_member's_sign": {"agree": 8, "disagree": 0}, "on_each_pair's_order": {"agree": 25, "disagree": 0, "too_close_to_tell": 3}}, "PBE0-D3(BJ) against ωB97M-V": {"on_each_member's_sign": {"agree": 8, "disagree": 0}, "on_each_pair's_order": {"agree": 25, "disagree": 0, "too_close_to_tell": 3}, "mean_difference": -0.302, "mean_absolute_difference_as_percent_of_the_mean_size": 3.6, "mean_absolute_difference_in_changes_between_members_as_percent_of_their_mean_size": 7.6}, "r²SCAN-D4 against ωB97M-V": {"on_each_member's_sign": {"agree": 8, "disagree": 0}, "on_each_pair's_order": {"agree": 25, "disagree": 0, "too_close_to_tell": 3}, "mean_difference": -0.487, "mean_absolute_difference_as_percent_of_the_mean_size": 5.8, "mean_absolute_difference_in_changes_between_members_as_percent_of_their_mean_size": 9.8}, "B2GP-PLYP-D3(BJ) against ωB97M-V": {"on_each_member's_sign": {"agree": 8, "disagree": 0}, "on_each_pair's_order": {"agree": 25, "disagree": 0, "too_close_to_tell": 3}, "mean_difference": 0.383, "mean_absolute_difference_as_percent_of_the_mean_size": 4.5, "mean_absolute_difference_in_changes_between_members_as_percent_of_their_mean_size": 22.2}}}, {"quantity": "the adiabatic ionisation energy, in eV", "methods_and_checks": ["Single points in PySCF, in a triple-zeta basis with diffuse functions (quadruple zeta for CCSD(T)), on ωB97X-D3(BJ) structures, with a shared spin–orbit shift and, unless the value is vertical, zero-point energy. A member may never have been made. Each ion has the lowest form that any start reached. Other isomers weren't searched for, and may lie lower. The check that follows covers only the members that are marked as within it. On 23 measured adiabatic ionisation energies of transition metals' compounds (small oxides, carbonyls, Cp compounds and three monofluorides), ωB97M-V is off by a mean of 0.22 eV (2.9%), which passes the limit of 5% that was set beforehand, as do its trends."], "members": [{"member": "Mo(NtBu)2H2 (X = H)", "note": "In the reference determinant of B2GP-PLYP-D3(BJ), Mo(NtBu)2H2⁺ is a mixture of spins (⟨S²⟩ is 1.05, against 0.75 for a pure doublet), which makes B2GP-PLYP-D3(BJ) less sure.", "ωB97M-V": 8.23, "PBE0-D3(BJ)": 8.0, "r²SCAN-D4": 7.91, "B2GP-PLYP-D3(BJ)": 8.69}, {"member": "Mo(NtBu)2Me2 (X = Me)", "note": "In the reference determinant of B2GP-PLYP-D3(BJ), Mo(NtBu)2Me2⁺ is a mixture of spins (⟨S²⟩ is 1.01, against 0.75 for a pure doublet), which makes B2GP-PLYP-D3(BJ) less sure.", "ωB97M-V": 7.72, "PBE0-D3(BJ)": 7.47, "r²SCAN-D4": 7.37, "B2GP-PLYP-D3(BJ)": 8.12}, {"member": "Mo(NtBu)2F2 (X = F)", "note": "In the reference determinant of B2GP-PLYP-D3(BJ), Mo(NtBu)2F2⁺ is a mixture of spins (⟨S²⟩ is 1.04, against 0.75 for a pure doublet), which makes B2GP-PLYP-D3(BJ) less sure.", "ωB97M-V": 8.23, "PBE0-D3(BJ)": 8.0, "r²SCAN-D4": 7.86, "B2GP-PLYP-D3(BJ)": 8.69}, {"member": "Mo(NtBu)2Cl2 (X = Cl)", "note": "In the reference determinant of B2GP-PLYP-D3(BJ), Mo(NtBu)2Cl2⁺ is a mixture of spins (⟨S²⟩ is 1.08, against 0.75 for a pure doublet), which makes B2GP-PLYP-D3(BJ) less sure.", "ωB97M-V": 8.23, "PBE0-D3(BJ)": 7.96, "r²SCAN-D4": 7.82, "B2GP-PLYP-D3(BJ)": 8.7}, {"member": "Mo(NtBu)2Br2 (X = Br)", "note": "In the reference determinant of B2GP-PLYP-D3(BJ), Mo(NtBu)2Br2⁺ is a mixture of spins (⟨S²⟩ is 1.09, against 0.75 for a pure doublet), which makes B2GP-PLYP-D3(BJ) less sure.", "ωB97M-V": 8.19, "PBE0-D3(BJ)": 7.9, "r²SCAN-D4": 7.76, "B2GP-PLYP-D3(BJ)": 8.64}, {"member": "Mo(NtBu)2(NH2)2 (X = NH2, amido)", "note": "In the reference determinant of B2GP-PLYP-D3(BJ), Mo(NtBu)2(NH2)2⁺ is a mixture of spins (⟨S²⟩ is 1.03, against 0.75 for a pure doublet), which makes B2GP-PLYP-D3(BJ) less sure.", "ωB97M-V": 7.47, "PBE0-D3(BJ)": 7.21, "r²SCAN-D4": 7.08, "B2GP-PLYP-D3(BJ)": 7.83}, {"member": "Mo(NtBu)2(NMe2)2 (X = NMe2, dimethylamido)", "ωB97M-V": 6.91, "PBE0-D3(BJ)": 6.72, "r²SCAN-D4": 6.57, "B2GP-PLYP-D3(BJ)": 6.86}, {"member": "Mo(NtBu)2(OH)2 (X = OH, hydroxo)", "note": "In the reference determinant of B2GP-PLYP-D3(BJ), Mo(NtBu)2(OH)2⁺ is a mixture of spins (⟨S²⟩ is 1.01, against 0.75 for a pure doublet), which makes B2GP-PLYP-D3(BJ) less sure.", "ωB97M-V": 7.63, "PBE0-D3(BJ)": 7.41, "r²SCAN-D4": 7.31, "B2GP-PLYP-D3(BJ)": 8.03}], "agreement": {"margin": 0.05, "all methods": {"on_each_member's_sign": {"agree": 8, "disagree": 0}, "on_each_pair's_order": {"agree": 22, "disagree": 0, "too_close_to_tell": 6}}, "PBE0-D3(BJ) against ωB97M-V": {"on_each_member's_sign": {"agree": 8, "disagree": 0}, "on_each_pair's_order": {"agree": 22, "disagree": 0, "too_close_to_tell": 6}, "mean_difference": -0.243, "mean_absolute_difference_as_percent_of_the_mean_size": 3.1, "mean_absolute_difference_in_changes_between_members_as_percent_of_their_mean_size": 6.9}, "r²SCAN-D4 against ωB97M-V": {"on_each_member's_sign": {"agree": 8, "disagree": 0}, "on_each_pair's_order": {"agree": 22, "disagree": 0, "too_close_to_tell": 6}, "mean_difference": -0.366, "mean_absolute_difference_as_percent_of_the_mean_size": 4.7, "mean_absolute_difference_in_changes_between_members_as_percent_of_their_mean_size": 9.1}, "B2GP-PLYP-D3(BJ) against ωB97M-V": {"on_each_member's_sign": {"agree": 8, "disagree": 0}, "on_each_pair's_order": {"agree": 22, "disagree": 0, "too_close_to_tell": 6}, "mean_difference": 0.369, "mean_absolute_difference_as_percent_of_the_mean_size": 4.9, "mean_absolute_difference_in_changes_between_members_as_percent_of_their_mean_size": 28.5}}}, {"quantity": "the adiabatic electron affinity, in eV", "methods_and_checks": ["Single points in PySCF, in a triple-zeta basis with diffuse functions (quadruple zeta for CCSD(T)), on ωB97X-D3(BJ) structures, with a shared spin–orbit shift and, unless the value is vertical, zero-point energy. A member may never have been made. Each ion has the lowest form that any start reached. Other isomers weren't searched for, and may lie lower. The check that follows covers only the members that are marked as within it. On 36 measured adiabatic electron affinities of transition metals' compounds (mostly oxides and carbonyls, with only two halides), ωB97M-V is off by a mean of 0.20 eV (9.8%), which passes the limit of 12% that was set beforehand, as do its trends."], "members": [{"member": "Mo(NtBu)2H2 (X = H)", "ωB97M-V": 1.41, "PBE0-D3(BJ)": 1.26, "r²SCAN-D4": 1.22, "B2GP-PLYP-D3(BJ)": 0.97}, {"member": "Mo(NtBu)2Me2 (X = Me)", "ωB97M-V": 0.96, "PBE0-D3(BJ)": 0.78, "r²SCAN-D4": 0.72, "B2GP-PLYP-D3(BJ)": 0.52}, {"member": "Mo(NtBu)2F2 (X = F)", "ωB97M-V": 1.3, "PBE0-D3(BJ)": 1.13, "r²SCAN-D4": 1.05, "B2GP-PLYP-D3(BJ)": 0.88}, {"member": "Mo(NtBu)2Cl2 (X = Cl)", "ωB97M-V": 1.81, "PBE0-D3(BJ)": 1.59, "r²SCAN-D4": 1.52, "B2GP-PLYP-D3(BJ)": 1.29}, {"member": "Mo(NtBu)2Br2 (X = Br)", "ωB97M-V": 1.94, "PBE0-D3(BJ)": 1.72, "r²SCAN-D4": 1.64, "B2GP-PLYP-D3(BJ)": 1.4}, {"member": "Mo(NtBu)2(NH2)2 (X = NH2, amido)", "ωB97M-V": 0.46, "PBE0-D3(BJ)": 0.29, "r²SCAN-D4": 0.26, "B2GP-PLYP-D3(BJ)": 0.02}, {"member": "Mo(NtBu)2(NMe2)2 (X = NMe2, dimethylamido)", "ωB97M-V": 0.53, "PBE0-D3(BJ)": 0.36, "r²SCAN-D4": 0.34, "B2GP-PLYP-D3(BJ)": 0.03}, {"member": "Mo(NtBu)2(OH)2 (X = OH, hydroxo)", "ωB97M-V": 0.86, "PBE0-D3(BJ)": 0.7, "r²SCAN-D4": 0.66, "B2GP-PLYP-D3(BJ)": 0.44}], "agreement": {"margin": 0.05, "all methods": {"on_each_member's_sign": {"agree": 6, "disagree": 0, "too_close_to_tell": 2}, "on_each_pair's_order": {"agree": 27, "disagree": 0, "too_close_to_tell": 1}}, "PBE0-D3(BJ) against ωB97M-V": {"on_each_member's_sign": {"agree": 8, "disagree": 0}, "on_each_pair's_order": {"agree": 28, "disagree": 0}, "mean_difference": -0.18, "mean_absolute_difference_as_percent_of_the_mean_size": 15.5, "mean_absolute_difference_in_changes_between_members_as_percent_of_their_mean_size": 4.4}, "r²SCAN-D4 against ωB97M-V": {"on_each_member's_sign": {"agree": 8, "disagree": 0}, "on_each_pair's_order": {"agree": 28, "disagree": 0}, "mean_difference": -0.232, "mean_absolute_difference_as_percent_of_the_mean_size": 20.1, "mean_absolute_difference_in_changes_between_members_as_percent_of_their_mean_size": 7.8}, "B2GP-PLYP-D3(BJ) against ωB97M-V": {"on_each_member's_sign": {"agree": 6, "disagree": 0, "too_close_to_tell": 2}, "on_each_pair's_order": {"agree": 27, "disagree": 0, "too_close_to_tell": 1}, "mean_difference": -0.465, "mean_absolute_difference_as_percent_of_the_mean_size": 40.1, "mean_absolute_difference_in_changes_between_members_as_percent_of_their_mean_size": 8.1}}}, {"quantity": "the peak of the total cross section for ionisation by electrons, in Å²", "methods_and_checks": ["The binary-encounter-Bethe (BEB) model, on PySCF's Hartree–Fock orbitals with its threshold moved to DFT's ionisation energy, or on G₀W₀'s levels from ωB97X-D3(BJ). Both have core potentials beyond Ne. On 1 measured peak cross section of a transition metal's compound, BEB on Hartree–Fock's levels is off by 0.30 Å² (2.0%), but that is too few to judge."], "members": [{"member": "Mo(NtBu)2H2 (X = H)", "BEB on Hartree–Fock's levels": 29.5, "BEB on G₀W₀'s levels": 33.9}, {"member": "Mo(NtBu)2Me2 (X = Me)", "BEB on Hartree–Fock's levels": 35.2, "BEB on G₀W₀'s levels": 40.8}, {"member": "Mo(NtBu)2F2 (X = F)", "BEB on Hartree–Fock's levels": 28.8, "BEB on G₀W₀'s levels": 33.6}, {"member": "Mo(NtBu)2Cl2 (X = Cl)", "BEB on Hartree–Fock's levels": 33.7, "BEB on G₀W₀'s levels": 39.1}, {"member": "Mo(NtBu)2Br2 (X = Br)", "BEB on Hartree–Fock's levels": 35.3, "BEB on G₀W₀'s levels": 40.9}, {"member": "Mo(NtBu)2(NH2)2 (X = NH2, amido)", "BEB on Hartree–Fock's levels": 34.3, "BEB on G₀W₀'s levels": 40.1}, {"member": "Mo(NtBu)2(NMe2)2 (X = NMe2, dimethylamido)", "BEB on Hartree–Fock's levels": 44.8, "BEB on G₀W₀'s levels": 52.5}, {"member": "Mo(NtBu)2(OH)2 (X = OH, hydroxo)", "BEB on Hartree–Fock's levels": 31.6, "BEB on G₀W₀'s levels": 37.1}], "agreement": {"BEB on G₀W₀'s levels against BEB on Hartree–Fock's levels": {"on_each_member's_sign": {"agree": 8, "disagree": 0}, "on_each_pair's_order": {"agree": 28, "disagree": 0}, "mean_difference": 5.6, "mean_absolute_difference_as_percent_of_the_mean_size": 16.4, "mean_absolute_difference_in_changes_between_members_as_percent_of_their_mean_size": 18.9}}}, {"quantity": "the mean static electronic polarisability, in Å³", "methods_and_checks": ["ωB97M-V without its VV10 term, in PySCF, with all electrons in x2c-TZVPPall and diffuse functions. The polarisability is the electronic part alone, from the dipole in small static fields. The check that follows covers only the members that are marked as within it. On 16 measured polarisabilities (of hydrides, halides, three metallocenes and OsO4), ωB97M-V is off by a mean of 0.31 Å³ (3.6%), which passes the limit of 6% that was set beforehand, as do its trends."], "members": [{"member": "Mo(NtBu)2H2 (X = H)", "ωB97M-V": 24.8}, {"member": "Mo(NtBu)2Me2 (X = Me)", "ωB97M-V": 28.7}, {"member": "Mo(NtBu)2F2 (X = F)", "ωB97M-V": 23.7}, {"member": "Mo(NtBu)2Cl2 (X = Cl)", "ωB97M-V": 28.4}, {"member": "Mo(NtBu)2Br2 (X = Br)", "ωB97M-V": 30.8}, {"member": "Mo(NtBu)2(NH2)2 (X = NH2, amido)", "ωB97M-V": 27.4}, {"member": "Mo(NtBu)2(NMe2)2 (X = NMe2, dimethylamido)", "ωB97M-V": 35.6}, {"member": "Mo(NtBu)2(OH)2 (X = OH, hydroxo)", "ωB97M-V": 25.5}]}]}